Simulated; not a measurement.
{"formula": "NbIrCuIn", "space_group": "F-43m", "property": "Mössbauer parameters", "of": {"nucleus": "193Ir"}, "method": {"name": "r²SCAN", "program": "dft", "known_error": "In our tests its isomer shifts missed 7 measured ones by 0.12 mm/s on average, of a range of 2.5, but none was in an alloy."}, "notes": ["The parameters are for atoms at rest. They are calculated with harder PAW data than usual. Velocities are for the γ ray of 73 keV.", "The isomer shift is against Ir metal, from the density at the nucleus by a straight line that is fitted to the measured shifts of 7 sites. So few sites make the known error itself unsure, and five of them are complex ions, which we calculated in salts of our own choice.", "The values leave out spin–orbit coupling.", "The remaining notes are on the crystal's structure and ground state.", "In an intermetallic compound, boride, carbide or silicide of a transition metal, the gap in r²SCAN can be too wide as well as too narrow."], "structure": {"cell": {"a": 6.345}, "sites": [["Nb", "4a", 0, 0, 0], ["Ir", "4c", 0.25, 0.25, 0.25], ["Cu", "4d", 0.75, 0.75, 0.75], ["In", "4b", 0.5, 0.5, 0.5]], "relaxed_in": "r²SCAN", "starting_structure": "a calculated one from the Open Quantum Materials Database"}, "values": {"sites": {"Ir": {"isomer_shift_mm_per_s": 0.69, "quadrupole_splitting_mm_per_s": 0}}}, "ground_state": {"method": "r²SCAN", "program": "dft", "energy_above_hull_meV_per_atom": 56, "magnetic_order": "none"}, "notes_on_the_results": {"notes": ["By Löwdin's projections, Ir's d orbitals hold 8.05 electrons. These counts move charge from anions to cations, so they compare only between sites with like neighbours, and to about 0.03 electron."]}, "run_times": {"this_property": ["r²SCAN single point with electric field gradients (4 atoms, 9×9×9 k-mesh, 800 eV cutoff): 17 s on 4 vCPUs (Intel Xeon).", "r²SCAN single point (4 atoms, 9×9×9 k-mesh): 7 s on 4 vCPUs (AMD EPYC).", "Together these used 96 vCPU-seconds."]}}